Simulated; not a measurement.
{"formula": "GeAsP", "space_group": "P1", "property": "spin–orbit splittings at the band edges", "method": {"name": "r²SCAN with spin–orbit coupling", "program": "dft", "known_error": "In our tests on 11 semiconductors with no atom heavier than tellurium, r²SCAN's split-off energies were typically 5% under the measured ones (in Carrier and Wei, arXiv:cond-mat/0403409), while its gaps are usually too narrow, and its spin splittings have had only one test against measurement (Sakano et al., arXiv:1205.3005)."}, "notes": ["The bands, and so the gap, were made self-consistent with spin–orbit coupling, with no atom moved.", "Coordinates of k are in the reciprocal axes of the conventional cell."], "caution": "The crystal's structure or ground state is in some doubt; see the notes after the results.", "values": {"r²SCAN_gap_without_the_coupling_eV": 0.42, "r²SCAN_gap_with_the_coupling_eV": 0.4, "valence_top_at": "near k = (0, 0.24, −0.04)", "conduction_bottom_at": "near k = (0.25, 0.28, 0)", "valence_spin_splitting_meV": 16, "conduction_spin_splitting_meV": 34}, "structure": {"cell": {"a": 5.039, "b": 5.047, "c": 5.264, "alpha": 89.6, "beta": 89.55, "gamma": 89.56}, "sites": [["Ge", "1a", 0, 0, 0], ["Ge", "1a", 0.1614, 0.3398, 0.3006], ["As", "1a", 0.3354, 0.8219, 0.7036], ["As", "1a", 0.6682, 0.1746, 0.7043], ["P", "1a", 0.4981, 0.4974, 0.9907], ["P", "1a", 0.8096, 0.6591, 0.2355]], "relaxed_in": "r²SCAN+rVV10", "starting_structure": "a calculated one from the Alexandria database"}, "ground_state": {"method": "r²SCAN+rVV10", "program": "dft", "energy_above_hull_meV_per_atom": 97, "magnetic_order": "none"}, "notes_on_the_results": {"notes": ["Without the coupling, neither edge is a threefold level that lies clear of the other bands, so no split-off energy is given.", "Spins at the valence edge: the band's two branches lie 16 meV apart, with their spins roughly along [1 0 −1]. The edge is a valley away from the k-points at which time reversal makes them meet, so it has no linear coefficient. Of such points the band comes nearest to the edge at Γ, 157 meV lower, near which its branches part by 2αk, with α of 0.09 eV Å roughly along [0 1 0], 0.06 along [3 −1 3], and next to nothing at right angles to both.", "Spins at the conduction edge: the band's two branches lie 34 meV apart, with their spins roughly along [3 −3 1]. The edge is a valley away from the k-points at which time reversal makes them meet, so it has no linear coefficient.", "The remaining notes are on the crystal's structure and ground state.", "In r²SCAN+rVV10, a gap as narrow as this crystal's is often half the real one, or less."]}, "run_times": {"this_property": ["r²SCAN single point, 2 runs (6 atoms): 5 s (90 k-points) and 11 s (288 k-points) on 4 vCPUs (AMD EPYC).", "r²SCAN single point with band energies (6 atoms, 180 k-points, bands at 456 k-points): 12 s on 16 vCPUs (AMD EPYC).", "r²SCAN single point with band energies, 3 runs (6 atoms, 180 k-points): from 7 s (bands at 15 k-points) to 9 s (bands at 30 k-points) on 4 vCPUs (AMD EPYC), summing to 25 s.", "r²SCAN+SOC single point with band energies (6 atoms, 108 k-points, with a search for the band edges over many further k-points): 20 s on 16 vCPUs (AMD EPYC).", "Together these used 11 vCPU-minutes."]}}